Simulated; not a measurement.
{"formula": "HgIn2Te4", "space_group": "I-4", "property": "relaxed structure and ground state", "method": {"name": "PBEsol", "program": "VASP 6.6.1", "in_general": "The crystal is relaxed with density functional theory in VASP, a plane-wave PAW code, using PBEsol, a GGA functional, with spin. DFT starts from a learned potential's guess (PET-MAD or PET-OMat) where that lies near the starting structure, and from the starting structure too where the guess goes far. A few collinear magnetic orders are tried wherever a moment survives, and the relaxation keeps the starting symmetry unless such an order lowers it. All this is at 0 K, for perfectly ordered crystals, without zero-point energy, spin–orbit coupling, a Hubbard U or long-range dispersion forces. VASP gives the energies, forces and stresses, and our own optimiser moves the atoms and the cell, with the stress corrected for the finite cutoff.", "caveats": ["Spin–orbit coupling, which is left out, may narrow or close this gap. In our tests on 257 tellurides, pooled over methods from PBE and r²SCAN to hybrids and G₀W₀, it took 0.2 eV off the gap in the median, and up to 0.6.", "Two orderings of Hg and In have been reported. This is the one in I-4, and the one in I-42m is calculated apart."]}, "structure": {"cell": {"a": 6.249, "c": 12.347}, "sites": [["Hg", "2a", 0, 0, 0], ["In", "2b", 0, 0, 0.5], ["In", "2c", 0, 0.5, 0.25], ["Te", "8g", 0.2191, 0.2778, 0.64]], "relaxed_in": "PBEsol", "starting_structure": "a measured one from the Crystallography Open Database", "before_relaxation": {"space_group": "I-4", "cell": {"a": 6.186, "c": 12.37}, "sites": [["Hg", "2a", 0, 0, 0], ["In", "2b", 0, 0, 0.5], ["In", "2c", 0, 0.5, 0.25], ["Te", "8g", 0.23, 0.27, 0.635]]}}, "values": {"volume_Å3_per_atom": 34.44, "density_g_per_cm3": 6.48, "formation_energy_eV_per_atom": -0.254, "band_gap_eV": 0.48, "least_direct_gap_eV": 0.48, "magnetic_order": "none"}, "measured": ["Measured at an unlisted temperature: a = 6.186 Å and c = 12.370 Å (Hahn et al., Zeitschrift für anorganische und allgemeine Chemie 279, 241, 1955; COD 1537380). The relaxed volume is 1.9% larger. In the measured cell, the relaxed fractional coordinates put every atom within 0.11 Å of its measured place."], "notes_on_the_results": {"notes": ["Relaxed HgIn₂Te₄: space group I-4, 7 atoms in the primitive cell, 34.44 Å³ per atom, 6.48 g/cm³", "Neighbours: Hg has 4 Te at 2.83 Å [HgTe₄ tetrahedron, angles 105 to 112°]. In1 has 4 Te at 2.81 Å [InTe₄ tetrahedron, angles 104 to 112°]. In2 has 4 Te at 2.82 Å [InTe₄ tetrahedron, angles 103 to 122°]. Te has 2 In at 2.81 and 2.82 Å and 1 Hg at 2.83 Å.", "Formation energy: −0.254 eV per atom, from solid Hg (space group R-3m), tetragonal In (space group I4/mmm) and trigonal Te (space group P3_121).", "Magnetism: no moments survive from a start with parallel spins.", "Band gap (PBEsol): 0.48 eV, direct, at Γ. Spin–orbit coupling, which is left out, may narrow or close this gap. In our tests on 257 tellurides, pooled over methods from PBE and r²SCAN to hybrids and G₀W₀, it took 0.2 eV off the gap in the median, and up to 0.6."]}, "run_times": {"this_calculation": ["VASP, PBEsol single point, 3 runs (7 atoms): from 23 s (16 k-points, spin-polarised, light settings) to 27 s (75 k-points) on 16 vCPUs, summing to 77 s.", "The learned potential PET-OMat, finite-difference Hessian to precondition DFT's relaxation (7 atoms): 8 s on 4 vCPUs (Intel Xeon).", "VASP, PBEsol relaxation (7 atoms, 36 k-points, 4 steps): 1.7 min on 16 vCPUs (AMD EPYC).", "VASP, PBEsol single point with band energies (7 atoms, 75 k-points, bands at 83 k-points): 73 s on 16 vCPUs (AMD EPYC).", "Together these used 67 vCPU-minutes."]}}